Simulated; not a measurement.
{"formula": "Sc8P3NSe4", "space_group": "R-3m", "property": "optical response and colour of a metal", "method": {"name": "r²SCAN", "program": "dft", "known_error": "In our tests on 21 metals, its reflectance near 633 nm missed the measured one by 4 percentage points in the median, but by 19 to 28 in copper, TiN and AuAl₂, and in an earlier test by 38 in VN."}, "notes": ["The spectrum is that of independent particles, without local fields or spin–orbit coupling. The free electrons' damping isn't calculated, but taken as 0.1 eV. The transitions between bands are smeared by 0.1 eV, and their lifetimes, which would smooth peaks and dips, are left out.", "A reflectance is a flat surface's at normal incidence, and the colour is that of its mirror reflection in daylight. They and ε are means over polarisations. The film is free-standing and has that mean ε, and the sunlight is AM1.5G. The sphere is far smaller than the wavelength, and a value for a range is a mean over photon energy. The dip is the lowest clear local minimum from 390 to 750 nm, and its place is only rough.", "The lowest plasmon is taken as the first energy at which ε₁ rises through zero with an ε₂ under 2, or under 5 if that zero is sharp. The strongest peak of energy loss can lie far higher. Over 8 eV ε₁ often grazes zero, so the plasmon can be many eV wide, and another zero could have counted. Its energy hasn't been tested against measurement."], "structure": {"cell": {"a": 7.423, "c": 18.693}, "sites": [["Sc", "6c", 0, 0, 0.242], ["Sc", "18h", 0.1551, 0.8449, 0.5706], ["P", "9d", 0.5, 0, 0.5], ["N", "3b", 0, 0, 0.5], ["Se", "3a", 0, 0, 0], ["Se", "9e", 0.5, 0, 0]], "relaxed_in": "r²SCAN", "starting_structure": "a calculated one from the Alexandria database"}, "values": {"unscreened_plasma_energy_of_free_electrons_eV": 3.39, "least_unscreened_plasma_energy_over_polarisations_eV": 2.5, "polarisation_of_plasmon_and_onset": "across c", "lowest_plasmon_eV": 18.19, "interband_onset_eV": null, "reflectance_percent": {"450 nm": 31, "550 nm": 29, "633 nm": 28, "650 nm": 27}, "permittivity_at_633_nm": {"ε1": 6.7, "ε2": 6.0}, "dip_in_reflectance": {"wavelength_nm": 730, "reflectance_percent": 22}, "interband_ε2": {"0.5 eV": 20, "0.75 eV": 9.9, "1 eV": 5.5, "1.25 eV": 5.2, "1.5 eV": 5.0, "2 eV": 6.2, "3 eV": 7.0, "5 eV": 9.5}, "colour_CIELAB": {"L*": 61, "a*": -1, "b*": -2, "C*": 2}, "sunlight_absorbed_by_an_opaque_piece_percent": 61, "daylight_through_a_10_nm_film_percent": 50, "width_of_hyperbolic_range_eV": 0.27, "absorption_of_a_small_sphere_in_water_um2_per_um3": {"400 to 700 nm": 12, "700 to 1350 nm": 14}, "mean_interband_ε2_from_800_to_2500_nm": 7.7}, "ground_state": {"method": "r²SCAN", "program": "dft", "energy_above_hull_meV_per_atom": 85, "magnetic_order": "none"}, "notes_on_the_results": {"notes": ["The free electrons' plasma energy is 3.39 eV (3.8 across c and 2.5 along c). The plasmon is given for light polarised across c, where the crystal conducts best. That polarisation's ε₁ first rises through zero at 1.52 eV, but with an ε₂ of 3.7 that is too damped to count as a plasmon. With such a loss a zero counts only if its width is under a fifth of its energy, and this one's width is 0.49 eV. The lowest zero that is sharp, or has little loss, is the plasmon at 18.19 eV.", "Up to 8 eV, the mean ε₂ of the transitions between bands has a local peak of 9.7 at 4.8 eV. For light polarised across c, the ε₂ of the transitions between bands is already over 1 at 0.3 eV, the lowest energy that is looked at, so no onset is given. A clear window, in which it stays under 1 just above the plasmon, is looked for only where the plasmon lies under 5 eV.", "At 633 nm, depending on the polarisation, it reflects 25% across c and 34% along c, a contrast of 9 points.", "Between 0.5 and 5 eV, a small sphere of it in water absorbs with its most prominent peak at 1.37 eV, where its cross-section for each volume is 22 μm² per μm³ and ε is −2.2 + 4.5i for the polarisation that absorbs most. By 5 eV that cross-section has risen further, to 44. The sphere's plasmon needs ε₁ near −3.5 and a small ε₂.", "From 0.95 eV to 1.22 eV the crystal is hyperbolic: ε₁ is negative for one polarisation and positive for another, and in both larger in size than ε₂. The loss matters least at 1.16 eV, where ε is −6.9 + 5.2i across c and 8.1 + 6.3i along c. Its lower end is set by the positive ε₁, and just beyond it ε is 4.7 + 4.8i along c. Its upper end is set by the negative ε₁, and just beyond it ε is −4.9 + 4.9i across c."]}, "run_times": {"this_property": ["r²SCAN single point with independent-particle optics (16 atoms, 6×6×6 k-mesh, 214 bands, k·p interpolation between the k-points): 2.0 min on 4 vCPUs (Intel Xeon)."]}}